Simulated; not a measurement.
{"formula": "BaTi4(PO4)6", "space_group": "R-3", "property": "electric field gradients and quadrupole couplings", "method": {"name": "r²SCAN", "program": "dft", "known_error": "In our tests on 74 crystals, 83 quadrupole couplings of various elements lay typically 10% from the measured ones, and within 25% four times in five, though small ones can be far off."}, "notes": ["The gradients are for atoms at rest. Vzz is the tensor's principal value of largest size. A coupling is the size of eQVzz/h, for the isotope's tabulated quadrupole moment Q (Stone, IAEA, INDC(NDS)-0833, 2021). A site's number counts its element's sites in the structure's order.", "The remaining notes are on the crystal's structure and ground state.", "In a wide-gap oxide of Ti, V, Nb, Ta, Mo or W, the gap in r²SCAN is typically 0 to 15% below the measured edge of absorption, by our tests."], "values": {"sites": {"Ba": {"Vzz_1e21_V_per_m2": -24.4, "asymmetry": 0.0, "isotope": "137Ba", "quadrupole_coupling_size_MHz": 139, "highest_NQR_line_MHz": 69.6}, "Ti1": {"Vzz_1e21_V_per_m2": -1.14, "asymmetry": 0.0, "Vzz_axis": "along c", "isotope": "49Ti", "quadrupole_coupling_size_MHz": 6.82, "highest_NQR_line_MHz": 1.46}, "Ti2": {"Vzz_1e21_V_per_m2": 0.27, "asymmetry": 0.0, "Vzz_axis": "along c", "isotope": "49Ti", "quadrupole_coupling_size_MHz": 1.58, "highest_NQR_line_MHz": 0.339}, "P": {"Vzz_1e21_V_per_m2": 0.77, "asymmetry": 0.59}, "O1": {"Vzz_1e21_V_per_m2": 9.59, "asymmetry": 0.24, "isotope": "17O", "quadrupole_coupling_size_MHz": 5.94, "highest_NQR_line_MHz": 1.76}, "O2": {"Vzz_1e21_V_per_m2": 9.4, "asymmetry": 0.11, "isotope": "17O", "quadrupole_coupling_size_MHz": 5.82, "highest_NQR_line_MHz": 1.74}, "O3": {"Vzz_1e21_V_per_m2": 9.54, "asymmetry": 0.08, "isotope": "17O", "quadrupole_coupling_size_MHz": 5.91, "highest_NQR_line_MHz": 1.77}, "O4": {"Vzz_1e21_V_per_m2": 9.12, "asymmetry": 0.25, "isotope": "17O", "quadrupole_coupling_size_MHz": 5.64, "highest_NQR_line_MHz": 1.67}}}, "structure": {"cell": {"a": 8.296, "c": 23.272}, "sites": [["Ba", "3a", 0, 0, 0], ["Ti", "6c", 0, 0, 0.151], ["Ti", "6c", 0, 0, 0.3521], ["P", "18f", 0.0002, 0.2829, 0.7488], ["O", "18f", 0.0092, 0.1894, 0.0954], ["O", "18f", 0.0324, 0.8304, 0.1961], ["O", "18f", 0.0669, 0.2157, 0.3971], ["O", "18f", 0.0797, 0.2203, 0.6997]], "relaxed_in": "r²SCAN", "starting_structure": "a calculated one from the Materials Cloud three-dimensional crystals database, as copied in the data set Massive Atomic Diversity"}, "ground_state": {"method": "r²SCAN", "program": "dft", "energy_above_hull_meV_per_atom": 0, "magnetic_order": "none"}, "run_times": {"this_property": ["r²SCAN single point with electric field gradients (35 atoms, 98 k-points): 7 s on 16 vCPUs (AMD EPYC)."]}}